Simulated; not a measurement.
{"material": "amorphous Si₀.₉Y₀.₁O₁.₉₅ on monolayer WS₂", "family": "amorphous insulators on monolayer channels", "design": {"channel": "WS2", "host": "Si", "guest": "Y", "share": 0.1, "nitrogen": 0}, "what": "one periodic stack of amorphous Si₀.₉Y₀.₁O₁.₉₅ and monolayer WS₂, with two interfaces", "formula": "W12Y4H8O86S24Si38", "method": "A stack is periodic, with one perfect trigonal prismatic sheet of 12 formula units between the two faces of a film of the insulator. The film was melted and quenched alone by the learned potential PET-MAD, with every mass set to 25 u, and four hydrogens on each face, which extra anions balance (two H₂O in an oxide). Restraints kept it within 21 Å, the anions apart, and each hydrogen on an anion near its face. That potential, with D3's dispersion, laid the sheet on the film and set the stack's height. Then r²SCAN+rVV10 relaxed its atoms for up to about eight steps at Γ, and r²SCAN at one other k-point lined up the sheet and the film's middle by the potentials at their atoms. The insulator's edges are medians over 6 cells of the glass alone, which PET-MAD quenched and r²SCAN relaxed. They are from PBE0 with 1/ε∞ of exact exchange, in one snapshot of PET-MAD's zero-point and 300 K vibrations. The sheet is cut from the 2H crystal, as r²SCAN+rVV10 relaxes that. Its edges are the free sheet's in HSE06, each moved as spin–orbit coupling moves r²SCAN's. The code is our DFT code, but for the crystal, the spin–orbit shifts and the glass's ε∞, which are VASP's.", "check_against_measurements": {"summary": "This method failed its check, against 20 barriers for holes by photoemission on MoS₂ and WS₂ of one or more layers. A change of insulator was 1.31 eV off (root mean square), where 0.5 was allowed and predicting no change gives 1.28. The values were 1.0 eV off, and the worst, one each of TiO₂ and ZnO, 2.5 eV. Three changes of channel on silica were 0.95 eV off, against 0.57. Six conduction edges by internal photoemission were from 0.4 eV too low to 1.4 eV too high. These figures are from before hydrogen was tethered to the anions in the melt. The channel's gap, which the barrier for electrons subtracts, is unchecked, as are the density, the permittivity and the bonds.", "properties": {}}, "caveats": ["The barriers rest on the dipoles of the film's faces, which the potential and the assumed amount of hydrogen set, and the standard errors leave that out. The potential feels no long-range field, and nothing keeps a film unpolarised. So a stack's barriers are for the film's middle, between faces whose own can differ by 2 eV. An insulator that is grown on a sheet may meet it quite differently, and its screening of the sheet's gap isn't included.", "A stack has a gap if r²SCAN gives it over 0.3 eV at its one k-point. The others are averaged in, and the mean is unsound if they are the majority.", "By our own rule, a cell is partly crystallised if its cations' strongest Bragg peak is over half a perfect crystal's. Glassy ones have 0.15 to 0.4 of it, and some lie between.", "The hybrid's gaps of these glasses can miss those of real films by about 2 eV either way. Silica's is 9.9 eV against a measured 8.9 (Afanas'ev and Stesmans, 2000).", "The quick quench leaves defects in some films, such as molecules of water, or silicon with under four anions."], "against_photoemission": "This very pair wasn't compared. In the check's SiO₂ on monolayer WS₂, the barrier for holes is 0.97 eV above one group's measured value. In the check's SiO₂ on multilayer WS₂, the insulator's conduction edge over the channel's valence edge is 0.59 eV above one group's measured value, and the barrier for holes is 0.85 eV above one group's measured value. This design may miss by another amount.", "this_stack": {"electron_barrier_ev": 2.443, "hole_barrier_ev": 4.32, "r2scan_gap_at_one_k_point_ev": 2.485}, "mean_of_all_stacks": {"electron_barrier_ev": 2.53, "hole_barrier_ev": 4.235, "percent_with_a_gap": 100.0}, "partly_crystallised": false, "strongest_bragg_peak_of_the_cations": 0.252, "closest_pair_across_without_hydrogen": {"atoms": "S–O", "angstrom": 2.95}, "hydrogens_on_no_anion": 0, "oxygens_with_two_or_more_hydrogens": 1, "silicons_with_under_four_anions": 0, "quench_ps": 13.8, "structure_from_learned_potential": {"lattice_angstrom": [[10.97, 0.0, 0.0], [-5.485, 9.5, 0.0], [0.0, 0.0, 29.086]], "sites_fractional": [["W", 0.1887, 0.6577, 0.0573], ["S", 0.855, 0.3238, 0.0044], ["S", 0.8571, 0.3259, 0.1119], ["W", 0.3561, 0.9911, 0.058], ["S", 0.0222, 0.6575, 0.0036], ["S", 0.0232, 0.6594, 0.1112], ["W", 0.1896, 0.1585, 0.0576], ["S", 0.8558, 0.8249, 0.0036], ["S", 0.8579, 0.8255, 0.1104], ["W", 0.3556, 0.4916, 0.0576], ["S", 0.0229, 0.1585, 0.004], ["S", 0.0226, 0.158, 0.1112], ["W", 0.5227, 0.8245, 0.0577], ["S", 0.1891, 0.4912, 0.0038], ["S", 0.1895, 0.4923, 0.1114], ["W", 0.5235, 0.3249, 0.0583], ["S", 0.1915, 0.9931, 0.0039], ["S", 0.189, 0.9918, 0.1112], ["W", 0.6898, 0.658, 0.0576], ["S", 0.3572, 0.3249, 0.0045], ["S", 0.356, 0.3254, 0.1114], ["W", 0.8564, 0.9915, 0.0575], ["S", 0.5232, 0.6584, 0.0039], ["S", 0.5228, 0.658, 0.1109], ["W", 0.6905, 0.1577, 0.0588], ["S", 0.3568, 0.8258, 0.004], ["S", 0.3552, 0.8237, 0.1111], ["W", 0.8562, 0.4915, 0.0579], ["S", 0.5252, 0.1576, 0.0057], ["S", 0.5222, 0.1575, 0.1122], ["W", 0.0235, 0.8249, 0.0571], ["S", 0.6887, 0.4902, 0.0043], ["S", 0.6899, 0.4928, 0.1117], ["W", 0.0226, 0.3252, 0.0578], ["S", 0.6893, 0.992, 0.0043], ["S", 0.6899, 0.9894, 0.1118], ["Si", 0.8473, 0.2252, 0.2869], ["O", 0.6362, 0.1594, 0.8826], ["O", 0.3473, 0.1566, 0.3648], ["Si", 0.7586, 0.175, 0.3919], ["O", 0.2833, 0.3222, 0.3206], ["O", 0.6928, 0.4399, 0.3021], ["O", 0.7005, 0.6978, 0.5861], ["O", 0.5778, 0.7745, 0.3646], ["Si", 0.0225, 0.852, 0.7746], ["Si", 0.2736, 0.5676, 0.47], ["O", 0.2905, 0.0866, 0.6084], ["Si", 0.5576, 0.8886, 0.7824], ["O", 0.0142, 0.9385, 0.4849], ["O", 0.8667, 0.52, 0.7652], ["O", 0.7565, 0.2043, 0.337], ["Si", 0.6816, 0.5706, 0.3223], ["O", 0.7695, 0.461, 0.6883], ["Si", 0.9321, 0.4268, 0.7812], ["O", 0.4256, 0.998, 0.6655], ["O", 0.8785, 0.928, 0.6284], ["O", 0.7818, 0.6919, 0.4989], ["Si", 0.8198, 0.0382, 0.6354], ["Si", 0.8235, 0.6046, 0.7216], ["Si", 0.4509, 0.2197, 0.7813], ["O", 0.2598, 0.8642, 0.548], ["O", 0.9293, 0.2083, 0.5026], ["O", 0.6554, 0.9682, 0.6475], ["Si", 0.7123, 0.7048, 0.7966], ["O", 0.4845, 0.9381, 0.2082], ["Si", 0.2152, 0.1741, 0.3524], ["Si", 0.7471, 0.1602, 0.8444], ["Si", 0.6387, 0.3082, 0.6959], ["Si", 0.3705, 0.4832, 0.3357], ["O", 0.9152, 0.1528, 0.6732], ["O", 0.5504, 0.9155, 0.7282], ["O", 0.2994, 0.6512, 0.517], ["O", 0.8533, 0.6603, 0.3443], ["O", 0.8848, 0.6831, 0.2335], ["Y", 0.1125, 0.163, 0.4685], ["Si", 0.7306, 0.8878, 0.3855], ["O", 0.2597, 0.5085, 0.368], ["O", 0.8441, 0.1165, 0.586], ["Si", 0.9405, 0.3325, 0.4693], ["O", 0.3636, 0.9933, 0.8613], ["O", 0.9789, 0.7531, 0.7297], ["O", 0.9481, 0.4959, 0.6157], ["O", 0.9575, 0.75, 0.5965], ["O", 0.8068, 0.4753, 0.4027], ["O", 0.0699, 0.3679, 0.5748], ["O", 0.7935, 0.6836, 0.6722], ["O", 0.1076, 0.0519, 0.3164], ["O", 0.3257, 0.2552, 0.4876], ["O", 0.381, 0.506, 0.4615], ["Si", 0.5727, 0.0144, 0.6845], ["Si", 0.0268, 0.2931, 0.7005], ["Si", 0.5603, 0.0161, 0.2562], ["Si", 0.319, 0.9207, 0.81], ["O", 0.9516, 0.1649, 0.2956], ["O", 0.6999, 0.6155, 0.7513], ["O", 0.3383, 0.7672, 0.3437], ["O", 0.9644, 0.7375, 0.4291], ["O", 0.0841, 0.5273, 0.8054], ["O", 0.5831, 0.4034, 0.4549], ["Si", 0.9515, 0.0188, 0.3034], ["O", 0.7016, 0.7532, 0.1986], ["O", 0.2664, 0.1086, 0.6952], ["O", 0.0765, 0.0146, 0.76], ["O", 0.0421, 0.6208, 0.5371], ["O", 0.5061, 0.2622, 0.8338], ["Si", 0.9277, 0.5903, 0.5776], ["Si", 0.4511, 0.4114, 0.4831], ["Si", 0.8252, 0.7608, 0.6255], ["O", 0.8445, 0.9388, 0.3455], ["O", 0.8538, 0.1263, 0.8734], ["O", 0.1299, 0.1787, 0.3961], ["Si", 0.1991, 0.1549, 0.7361], ["Si", 0.0883, 0.4795, 0.6155], ["Si", 0.3729, 0.1133, 0.6553], ["O", 0.689, 0.6834, 0.286], ["O", 0.6426, 0.2188, 0.4119], ["O", 0.4122, 0.6095, 0.2981], ["O", 0.3965, 0.8278, 0.8023], ["O", 0.6404, 0.6036, 0.8411], ["O", 0.0823, 0.1394, 0.5488], ["Si", 0.9852, 0.2071, 0.5571], ["O", 0.0684, 0.6214, 0.3673], ["O", 0.8979, 0.9243, 0.2576], ["Y", 0.9458, 0.5812, 0.2807], ["O", 0.3203, 0.2459, 0.774], ["O", 0.9554, 0.3369, 0.7402], ["O", 0.9326, 0.3869, 0.2746], ["O", 0.396, 0.0528, 0.7743], ["O", 0.1506, 0.8473, 0.8029], ["O", 0.7677, 0.5118, 0.559], ["O", 0.66, 0.038, 0.8071], ["Si", 0.7048, 0.3691, 0.4422], ["O", 0.7076, 0.015, 0.4038], ["O", 0.5576, 0.8877, 0.2858], ["O", 0.2168, 0.6338, 0.6006], ["O", 0.5304, 0.496, 0.5292], ["O", 0.6241, 0.7885, 0.7911], ["O", 0.9079, 0.2733, 0.4164], ["Y", 0.1382, 0.9651, 0.5627], ["Si", 0.887, 0.8027, 0.4615], ["O", 0.1761, 0.6732, 0.2498], ["O", 0.5747, 0.3067, 0.7462], ["Si", 0.2145, 0.7036, 0.5507], ["O", 0.1064, 0.4233, 0.6642], ["O", 0.727, 0.1314, 0.2495], ["Si", 0.9299, 0.6293, 0.3883], ["O", 0.1091, 0.4363, 0.4686], ["O", 0.6759, 0.1813, 0.6952], ["Si", 0.6914, 0.6, 0.5435], ["O", 0.5163, 0.2673, 0.6574], ["O", 0.2732, 0.6742, 0.4306], ["O", 0.4399, 0.2052, 0.9202], ["O", 0.1428, 0.2589, 0.7206], ["O", 0.8161, 0.37, 0.4804], ["O", 0.784, 0.8315, 0.4276], ["O", 0.4837, 0.0857, 0.2825], ["O", 0.8824, 0.811, 0.8058], ["Y", 0.5424, 0.2325, 0.335], ["Si", 0.7968, 0.7613, 0.2422], ["Si", 0.4864, 0.1521, 0.8746], ["O", 0.8264, 0.3093, 0.8186], ["Si", 0.4762, 0.7656, 0.3221], ["O", 0.5313, 0.5055, 0.351], ["Si", 0.231, 0.6404, 0.3774], ["H", 0.6577, 0.8103, 0.1992], ["H", 0.2262, 0.6221, 0.2537], ["H", 0.2414, 0.7611, 0.2349], ["H", 0.4846, 0.9966, 0.1834], ["H", 0.1489, 0.4932, 0.8079], ["H", 0.4094, 0.2717, 0.9136], ["H", 0.8926, 0.0779, 0.8568], ["H", 0.6511, 0.5218, 0.8412]]}, "structure_after_r2scan": {"lattice_angstrom": [[10.97, 0.0, 0.0], [-5.485, 9.5, 0.0], [0.0, 0.0, 29.086]], "sites_fractional": [["W", 0.174, 0.5944, 0.0605], ["S", 0.8413, 0.2615, 0.0064], ["S", 0.8411, 0.2618, 0.1146], ["W", 0.3408, 0.9275, 0.0605], ["S", 0.0075, 0.5942, 0.0064], ["S", 0.0074, 0.5947, 0.1144], ["W", 0.174, 0.0945, 0.0608], ["S", 0.8411, 0.7613, 0.0062], ["S", 0.8426, 0.7614, 0.1139], ["W", 0.3408, 0.4286, 0.0609], ["S", 0.0079, 0.0949, 0.0066], ["S", 0.0071, 0.0943, 0.1147], ["W", 0.5076, 0.7612, 0.0605], ["S", 0.1742, 0.4278, 0.0067], ["S", 0.1738, 0.4282, 0.1147], ["W", 0.5077, 0.2621, 0.0605], ["S", 0.1752, 0.9289, 0.0064], ["S", 0.1741, 0.9274, 0.1146], ["W", 0.6746, 0.5949, 0.0605], ["S", 0.3401, 0.2621, 0.0073], ["S", 0.3409, 0.2617, 0.1147], ["W", 0.8413, 0.9278, 0.0604], ["S", 0.5074, 0.5945, 0.0066], ["S", 0.5079, 0.5949, 0.1145], ["W", 0.6751, 0.0951, 0.0604], ["S", 0.3409, 0.7612, 0.0065], ["S", 0.3404, 0.7604, 0.1144], ["W", 0.8408, 0.428, 0.0604], ["S", 0.5082, 0.0945, 0.007], ["S", 0.508, 0.0953, 0.1139], ["W", 0.0081, 0.7614, 0.0601], ["S", 0.674, 0.4279, 0.0064], ["S", 0.6746, 0.4286, 0.1145], ["W", 0.0076, 0.2613, 0.0607], ["S", 0.6745, 0.9281, 0.0064], ["S", 0.6747, 0.9287, 0.114], ["Si", 0.8492, 0.2439, 0.2862], ["O", 0.6463, 0.1673, 0.8802], ["O", 0.3487, 0.1724, 0.3648], ["Si", 0.763, 0.1949, 0.3914], ["O", 0.2898, 0.341, 0.3202], ["O", 0.6948, 0.4595, 0.3002], ["O", 0.7054, 0.7148, 0.5854], ["O", 0.5793, 0.7919, 0.3653], ["Si", 0.0281, 0.8666, 0.7745], ["Si", 0.2791, 0.5882, 0.4695], ["O", 0.2951, 0.1045, 0.6086], ["Si", 0.5625, 0.902, 0.7806], ["O", 0.017, 0.9563, 0.4834], ["O", 0.875, 0.5358, 0.7646], ["O", 0.7609, 0.2247, 0.3366], ["Si", 0.6858, 0.5905, 0.3211], ["O", 0.7744, 0.4753, 0.688], ["Si", 0.9393, 0.4416, 0.7807], ["O", 0.4291, 0.0125, 0.6643], ["O", 0.8837, 0.9447, 0.6271], ["O", 0.7854, 0.7085, 0.4979], ["Si", 0.8246, 0.0549, 0.6344], ["Si", 0.8305, 0.6189, 0.7216], ["Si", 0.4568, 0.2338, 0.7821], ["O", 0.259, 0.8802, 0.5476], ["O", 0.9341, 0.229, 0.5018], ["O", 0.66, 0.9852, 0.646], ["Si", 0.7169, 0.7181, 0.7958], ["O", 0.4798, 0.952, 0.2107], ["Si", 0.2186, 0.1928, 0.3519], ["Si", 0.7564, 0.1714, 0.8415], ["Si", 0.643, 0.323, 0.6966], ["Si", 0.3754, 0.5018, 0.3353], ["O", 0.9211, 0.1695, 0.6718], ["O", 0.5522, 0.9255, 0.7262], ["O", 0.3045, 0.6717, 0.5164], ["O", 0.8588, 0.679, 0.3424], ["O", 0.88, 0.7025, 0.2317], ["Y", 0.1161, 0.1804, 0.4675], ["Si", 0.7331, 0.9063, 0.3852], ["O", 0.2633, 0.5259, 0.3673], ["O", 0.8488, 0.1323, 0.5847], ["Si", 0.9463, 0.3537, 0.4686], ["O", 0.3704, 0.0064, 0.8608], ["O", 0.9852, 0.7692, 0.7291], ["O", 0.9521, 0.5128, 0.6153], ["O", 0.9615, 0.7658, 0.595], ["O", 0.806, 0.4922, 0.4002], ["O", 0.0736, 0.3864, 0.5739], ["O", 0.8012, 0.699, 0.6711], ["O", 0.1097, 0.0712, 0.316], ["O", 0.3296, 0.2751, 0.486], ["O", 0.3871, 0.5275, 0.4606], ["Si", 0.576, 0.0286, 0.6837], ["Si", 0.0332, 0.3085, 0.7], ["Si", 0.5615, 0.0339, 0.2572], ["Si", 0.3252, 0.9348, 0.8095], ["O", 0.9552, 0.1856, 0.2953], ["O", 0.7059, 0.6297, 0.7503], ["O", 0.3404, 0.7838, 0.343], ["O", 0.965, 0.7524, 0.428], ["O", 0.0918, 0.5437, 0.8044], ["O", 0.5869, 0.4229, 0.4536], ["Si", 0.9538, 0.0389, 0.3029], ["O", 0.6953, 0.7758, 0.1997], ["O", 0.2692, 0.1201, 0.6956], ["O", 0.0812, 0.0297, 0.7605], ["O", 0.0449, 0.6339, 0.5363], ["O", 0.5112, 0.2738, 0.8346], ["Si", 0.9312, 0.6061, 0.5769], ["Si", 0.4554, 0.4314, 0.4821], ["Si", 0.83, 0.7769, 0.6249], ["O", 0.8465, 0.958, 0.3449], ["O", 0.8646, 0.1348, 0.868], ["O", 0.1328, 0.1998, 0.3951], ["Si", 0.2042, 0.1692, 0.7365], ["Si", 0.0926, 0.4966, 0.6153], ["Si", 0.3771, 0.1287, 0.6558], ["O", 0.6913, 0.7049, 0.2862], ["O", 0.6467, 0.2374, 0.4118], ["O", 0.4178, 0.6279, 0.298], ["O", 0.4026, 0.8421, 0.8013], ["O", 0.6434, 0.6173, 0.84], ["O", 0.0879, 0.1596, 0.5473], ["Si", 0.9897, 0.2259, 0.5562], ["O", 0.0715, 0.6366, 0.3675], ["O", 0.8996, 0.945, 0.2572], ["Y", 0.9445, 0.5986, 0.2762], ["O", 0.3263, 0.2605, 0.7739], ["O", 0.9609, 0.3513, 0.7393], ["O", 0.9326, 0.4051, 0.2729], ["O", 0.4014, 0.0672, 0.7738], ["O", 0.1563, 0.8618, 0.8026], ["O", 0.7716, 0.5281, 0.5578], ["O", 0.6671, 0.0542, 0.8029], ["Si", 0.7088, 0.3888, 0.4413], ["O", 0.7115, 0.0347, 0.4033], ["O", 0.5631, 0.9088, 0.2874], ["O", 0.2205, 0.6508, 0.6], ["O", 0.5349, 0.5145, 0.5282], ["O", 0.6302, 0.803, 0.7896], ["O", 0.9126, 0.293, 0.4159], ["Y", 0.1421, 0.9847, 0.5635], ["Si", 0.8896, 0.8197, 0.4605], ["O", 0.1777, 0.7053, 0.2466], ["O", 0.5815, 0.3225, 0.7472], ["Si", 0.217, 0.7205, 0.5503], ["O", 0.112, 0.4388, 0.6633], ["O", 0.7282, 0.148, 0.2493], ["Si", 0.9326, 0.646, 0.3867], ["O", 0.1148, 0.457, 0.4676], ["O", 0.6785, 0.1949, 0.6951], ["Si", 0.696, 0.6174, 0.5428], ["O", 0.5195, 0.2827, 0.6585], ["O", 0.2795, 0.694, 0.4297], ["O", 0.4634, 0.2151, 0.9225], ["O", 0.1483, 0.2726, 0.7197], ["O", 0.8231, 0.3935, 0.4788], ["O", 0.7864, 0.8487, 0.4269], ["O", 0.4882, 0.1055, 0.2844], ["O", 0.8869, 0.8234, 0.8054], ["Y", 0.5454, 0.2552, 0.3352], ["Si", 0.7949, 0.783, 0.2415], ["Si", 0.4978, 0.163, 0.8746], ["O", 0.8347, 0.3241, 0.818], ["Si", 0.4795, 0.7829, 0.3221], ["O", 0.5366, 0.5244, 0.3509], ["Si", 0.2343, 0.6575, 0.3768], ["H", 0.6684, 0.8467, 0.1969], ["H", 0.227, 0.6532, 0.243], ["H", 0.2362, 0.7948, 0.2312], ["H", 0.4861, 0.0055, 0.1833], ["H", 0.1523, 0.5062, 0.8108], ["H", 0.4044, 0.2563, 0.9196], ["H", 0.8897, 0.0729, 0.8526], ["H", 0.6504, 0.5333, 0.8411]]}, "definitions": "The barrier for holes is the channel's valence edge less the insulator's, and that for electrons is the insulator's conduction edge less the channel's. By our own rule, the glass's valence edge passes over one filled level for every 20 anions, which in oxides usually puts it 0.2 to 0.7 eV under the highest, and with nitrogen can put it further. Its conduction edge passes over up to as many empty levels that are spread over fewer than ten atoms.", "run_times": ["r²SCAN and HSE06 on the channel in our DFT code, 2 runs (3 to 12 atoms): 22 to 28 s each on 16 vCPUs (AMD EPYC, Intel Xeon).", "melt, quench and vibrations of the glass with PET-MAD, 6 runs (115 atoms): 2,351 to 2,452 s each on 4 vCPUs (AMD EPYC).", "r²SCAN relaxation of the glass in our DFT code, 6 runs (115 atoms): 103 to 440 s each on 16 vCPUs (AMD EPYC).", "levels of the glass in our DFT code, once with HSE06 and twice with dielectric-dependent PBE0, 6 runs (115 atoms): 226 to 365 s each on 16 vCPUs (AMD EPYC).", "melt and quench of the film with PET-MAD, 16 runs (136 atoms): 874 to 1,687 s each on 4 vCPUs (AMD EPYC, Intel Xeon).", "relaxation of the sheet on the film with PET-MAD and D3, 16 runs (172 atoms): 528 to 1,140 s each on 4 vCPUs (AMD EPYC).", "r²SCAN+rVV10 relaxation of the stack in our DFT code, 16 runs (172 atoms): 67 to 149 s each on 16 vCPUs (AMD EPYC, Intel Xeon)."]}